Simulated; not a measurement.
{"formula": "Fe3InSnS2", "space_group": "R-3m", "property": "band gap", "method": {"name": "HSE06, without phonons or spin–orbit coupling", "program": "dft", "known_error": "In our tests HSE06 left no gap in two magnets that are measured to have one of about 1 eV or more."}, "notes": ["The calculation keeps the crystal's symmetry, so it could miss a gap that needs orbitals or charges to order, or atoms to pair.", "The remaining notes are on the crystal's structure and ground state.", "r²SCAN can give a metal moments that are too large, or that the real one lacks, and can choose the wrong order.", "r²SCAN puts the magnetic metals Cr, Fe and Co too low in energy beside many of their compounds, so this crystal's energy above the hull may be too high."], "caution": "Some of these results are doubtful; see the notes after them.", "structure": {"cell": {"a": 5.436, "c": 13.907}, "sites": [["Fe", "9d", 0.5, 0, 0.5], ["In", "3a", 0, 0, 0], ["Sn", "3b", 0, 0, 0.5], ["S", "6c", 0, 0, 0.282]], "relaxed_in": "r²SCAN", "starting_structure": "a calculated one, made by putting other elements into a structure from the Materials Project or the Crystallography Open Database and relaxing it with the learned potential PET-OMat"}, "values": {"band_gap_eV": 0.0}, "ground_state": {"method": "r²SCAN", "program": "dft", "energy_above_hull_meV_per_atom": 126, "band_gap_eV": 0.0, "band_gap_with_spin_orbit_eV": 0.0, "magnetic_order": "ferromagnetic"}, "notes_on_the_results": {"notes": ["It isn't counted as a half-metal in HSE06: the minority spin has a gap of 0.69 eV, but the Fermi level lies at or beyond its lower edge.", "HSE06's state is the lower of two that were found with the d or f orbitals filled differently, by 6 meV per atom."]}, "run_times": {"this_property": ["HSE06 single point with band energies, 2 runs (7 atoms, 5×5×5 k-mesh, bands at 6 k-points, spin-polarised): 47 to 50 s each on 16 vCPUs (AMD EPYC).", "PBEsol+U single point (7 atoms, 3×3×3 k-mesh, spin-polarised): 21 s on 4 vCPUs (AMD EPYC).", "PBEsol+U search for the lowest filling of the orbitals (7 atoms, 3×3×3 k-mesh, spin-polarised, light settings): 36 s on 4 vCPUs (AMD EPYC).", "PBEsol+U single point (7 atoms, 3×3×3 k-mesh, spin-polarised): 7 s on 4 vCPUs (AMD EPYC).", "Together these used 30 vCPU-minutes."]}}